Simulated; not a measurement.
{"formula": "Hf4AlC2S", "space_group": "P-6m2", "property": "electron–phonon coupling and superconductivity", "method": {"name": "Harmonic phonons and their coupling to the electrons by linear response in r²SCAN, without spin–orbit coupling, and then the isotropic Eliashberg equations, with an assumed μ* of 0.13, the conventional value (arXiv:cond-mat/9604124), which we take at the phonons' root mean square energy", "program": "dft", "known_error": "In our tests on 39 superconductors it gave 0.3 to 5.5 times the measured transition temperature, and typically 1.3 times, on 20 its λ was typically 1.5 times the value inferred from experiment, and a few metals that hardly superconduct, or don't, got transitions of up to 12 K."}, "notes": ["The mesh of phonons stands for a supercell 13 Å wide. The electrons' smearing of 0.4 eV, with which the phonons were calculated, can hide a weak charge-density wave. For the sums over the Fermi surface, the phonons and their coupling were interpolated onto a much denser mesh.", "With an eighth of the points on the mesh for the Fermi surface, λ comes out within 1%. The full mesh's density of states is within 3% of the converged one. The phonons' own mesh wasn't refined. At q = (0, 0, 0.5) and q = (0.5, 0, 0.5) in the reciprocal axes of the cell that is given, where a distortion would double the primitive cell, the phonons are merely interpolated, so an instability there could be missed.", "A transition temperature of zero means that none was found down to 0.1 K."], "caution": "Some of these results are doubtful; see the notes after them.", "values": {"electron_phonon_coupling_lambda": 0.17, "lambda_by_the_element_that_moves": {"Hf": 0.11, "Al": 0.03, "C": 0.02, "S": 0.01}, "three_lowest_branches_share_of_lambda_percent": 17, "most_strongly_coupled_share_of_the_zone_that_gives_half_of_lambda_percent": 40, "superconducting_temperature_K": 0.0, "superconducting_temperature_at_other_mu_star_K": {"0.10": 0, "0.16": 0}, "superconducting_temperature_anisotropic_K": 0.0, "sommerfeld_coefficient_with_phonon_enhancement_mJ_per_K2_per_mol_of_formula_units": 4.1, "states_of_both_spins_at_fermi_level_per_eV_per_atom": 0.18, "plasma_energy_eV": 3.2, "root_mean_square_fermi_speed_1e6_m_per_s": 0.57, "coupling_weighted_logarithmic_mean_phonon_energy_meV": 22, "coupling_weighted_root_mean_square_phonon_energy_meV": 32, "lambda_times_mean_square_phonon_energy_meV2": 180, "phonon_energy_below_which_half_of_lambda_lies_meV": 20, "highest_phonon_energy_meV": 78}, "structure": {"cell": {"a": 3.323, "c": 13.15}, "sites": [["Hf", "2g", 0, 0, 0.3616], ["Hf", "2h", "1/3", "2/3", 0.1753], ["Al", "1a", 0, 0, 0], ["C", "2i", "2/3", "1/3", 0.2697], ["S", "1d", "1/3", "2/3", 0.5]], "relaxed_in": "r²SCAN", "starting_structure": "a calculated one from the Open Quantum Materials Database"}, "ground_state": {"method": "r²SCAN", "program": "dft", "energy_above_hull_meV_per_atom": 11, "magnetic_order": "none"}, "notes_on_the_results": {"notes": ["The density of states is averaged over much less than 0.1 eV, and a mean over that range differs from it."]}, "run_times": {"this_property": ["r²SCAN single point, 2 runs (8 atoms): 12 s (98 k-points) and 28 s (900 k-points) on 4 vCPUs (Intel Xeon).", "r²SCAN relaxation (8 atoms, 363 k-points, 4 steps): 25 s on 4 vCPUs (Intel Xeon).", "r²SCAN DFPT electron–phonon coupling with its ground state, Boltzmann resistivity and Eliashberg equations (8 atoms, 432 k-points, 16-point q-mesh, 8,192-point fine k- and q-mesh): 17 min on 60 vCPUs (Intel Xeon).", "Together these used 17 vCPU-hours."]}}